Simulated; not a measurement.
{"formula": "ScGaO3", "space_group": "P6_3cm", "property": "spontaneous polarisation and its reversal", "method": {"name": "r²SCAN, by the Berry phase along a path from a relaxed non-polar structure, at 0 K", "program": "The DFT code, with our own scripts for that structure, the path, the branch and the barrier", "known_error": "In our tests on 22 ferroelectric phases, the polarisation at 0 K was typically 28% from the one measured at finite temperature and usually too high, by half or more in all five with barriers under 5 meV per atom. At worst it was 6.6 times the measured one in SrBi₂Ta₂O₉ and 3.5 times in Sn₂P₂S₆, or 1.9 and 2.3 times other published values, which we took up only after seeing those misses. No measurement tests the barrier or the field."}, "notes": ["The polarisation is the change from the reference, a non-polar structure halfway to the reversed crystal, on the one branch that the Berry phase follows over 5 points of a path from there to the crystal, which are interpolated and not relaxed. It is the charge that this route carries, and one that moves other atoms, or turns whole molecules, can give another size or the opposite sign.", "The reference was relaxed with its symmetry held, and is given with its own axes, origin and order of sites.", "The shifts of the crystal's sites run from the reference to the crystal, and are measured from the mean of the O atoms.", "The reference is the top of the path. Another route could be easier.", "The ideal field comes from the path's steepest slope of the energy against the polarisation, with the whole crystal turning over at once. Real crystals switch at far lower fields, by moving the walls between domains, if they don't break down first.", "Of five far references that were found, DFT was given only the two that a learned potential, PET-OMat, chose after relaxing each itself. No value here is the potential's.", "References were sought only in the crystal's primitive cell. An antipolar order that needs a larger cell wasn't tried, and could lie far lower, even below the crystal.", "The remaining notes are on the crystal's structure and ground state.", "The gap in r²SCAN is typically 20 to 30% too narrow, by our tests."], "caution": "Some of these results are doubtful; see the notes after them.", "structure": {"cell": {"a": 5.719, "c": 11.507}, "sites": [["Sc", "2a", 0, 0, 0], ["Sc", "4b", "1/3", "2/3", 0.0386], ["Ga", "6c", 0.3339, 0, 0.2731], ["O", "2a", 0, 0, 0.2988], ["O", "4b", "1/3", "2/3", 0.2519], ["O", "6c", 0.306, 0, 0.106], ["O", "6c", 0.3611, 0, 0.438]], "relaxed_in": "r²SCAN", "starting_structure": "a calculated one from the Materials Project"}, "values": {"spontaneous_polarisation_μC_per_cm2": 8.4, "switching_barrier_upper_bound_meV_per_atom": 2.6, "polar_well_depth_upper_bound_meV_per_atom": 2.6, "ideal_switching_field_upper_bound_MV_per_cm": 7.0, "its_components_along_the_axes_μC_per_cm2": {"c": 8.4}, "quanta_between_branches_μC_per_cm2": {"c": 56.6}, "shifts_along_the_polarisation_Å": {"Sc1": 0.0, "Sc2": 0.09, "Ga": 0.03, "O1": 0.05, "O2": -0.08, "O3": 0.02, "O4": 0.02}, "reference_band_gap_eV": 3.69, "reference_energy_above_the_crystal_meV_per_atom": 2.6, "reference_structure": {"space_group": "P-3c1", "cell": {"a": 5.712, "c": 11.558}, "sites": [["Sc", "2b", 0, 0, 0], ["Sc", "4d", "1/3", "2/3", 0.0202], ["Ga", "6f", 0.3328, 0, 0.25], ["O", "2a", 0, 0, 0.25], ["O", "4d", "1/3", "2/3", 0.226], ["O", "12g", 0.0283, 0.3474, 0.416]]}}, "ground_state": {"method": "r²SCAN", "program": "dft", "energy_above_hull_meV_per_atom": 0, "magnetic_order": "none"}, "notes_on_the_results": {"notes": ["The path has a gap at every point that was calculated.", "Another reference, in space group P6_3/mmc, lies 13.6 meV per atom above the crystal. Its unrelaxed path's barrier is 13.6 meV per atom. It gives the same polarisation.", "The search went on to far references, which take a large shear, or a shift of over 1.2 Å for some atom or 0.56 Å as a root mean square. Their paths' values are printed only for comparison, since a real crystal may well not switch by so long a route.", "A far one, in space group C2/c, lies 254 meV per atom above the crystal. Its unrelaxed path's barrier is 407 meV per atom, and it carries 8.4 μC/cm².", "A far one, in space group C2/c, lies 259 meV per atom above the crystal. Its unrelaxed path's barrier is 667 meV per atom, and it carries 161 μC/cm²."]}, "run_times": {"this_property": ["r²SCAN relaxation, 5 runs (30 atoms): from 6 s (36 k-points, 5 steps) to 45 s (32 k-points, 12 steps) on 16 vCPUs, summing to 1.7 min.", "r²SCAN relaxation (30 atoms, 32 k-points, 6 steps): 27 s on 4 vCPUs (Intel Xeon).", "r²SCAN single point, 4 runs (30 atoms): from 11 s (196 k-points) to 33 s (120 k-points) on 16 vCPUs (Intel Xeon), summing to 82 s.", "r²SCAN single point (10 atoms, 484 k-points): 14 s on 4 vCPUs (Intel Xeon).", "r²SCAN single point with band energies, 4 runs (30 atoms): from 16 s (30 k-points, bands at 19 k-points) to 26 s (30 k-points, bands at 73 k-points) on 16 vCPUs (Intel Xeon), summing to 82 s.", "r²SCAN single point with band energies, 4 runs: from 7 s (10 atoms, 98 k-points, bands at 12 k-points) to 34 s (30 atoms, 30 k-points, bands at 5 k-points) on 4 vCPUs (Intel Xeon), summing to 70 s.", "r²SCAN single point with Berry-phase polarisation, 10 runs (30 atoms, 75 k-points): 23 to 42 s each on 4 vCPUs (Intel Xeon), summing to 6.1 min.", "r²SCAN single point with Berry-phase polarisation, 20 runs (30 atoms, 75 k-points): 14 to 35 s each on 16 vCPUs, summing to 7.4 min.", "The learned potential PET-OMat, screening of polarisation-switching paths (30 atoms, 5 paths): 40 s on 4 vCPUs (AMD EPYC).", "Together these used 3.7 vCPU-hours."]}}